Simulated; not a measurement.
{"formula": "NbIrTe4", "space_group": "Pmn2_1", "property": "band gap", "method": {"name": "HSE06, without phonons or spin–orbit coupling, but for the values that name the coupling", "program": "dft", "known_error": "In our tests HSE06 closed several narrow gaps, of up to 0.3 eV, and an optical one of 0.75 eV. A zero can also be false where the real crystal has a lower symmetry."}, "notes": ["The calculation keeps the crystal's symmetry, so it could miss a gap that needs orbitals or charges to order, or atoms to pair."], "values": {"band_gap_eV": 0.0, "band_gap_with_spin_orbit_eV": 0.0}, "structure": {"cell": {"a": 3.799, "b": 12.605, "c": 13.333}, "sites": [["Ir", "2a", 0, 0.0348, 0], ["Ir", "2a", 0, 0.2525, 0.4929], ["Nb", "2a", 0, 0.5549, 0.0047], ["Nb", "2a", 0, 0.7697, 0.4915], ["Te", "2a", 0, 0.0642, 0.3972], ["Te", "2a", 0, 0.1758, 0.8494], ["Te", "2a", 0, 0.3502, 0.1072], ["Te", "2a", 0, 0.391, 0.6468], ["Te", "2a", 0, 0.5655, 0.3916], ["Te", "2a", 0, 0.6946, 0.8563], ["Te", "2a", 0, 0.8466, 0.0949], ["Te", "2a", 0, 0.9135, 0.6365]], "relaxed_in": "r²SCAN+rVV10", "starting_structure": "a calculated one from the Materials Project"}, "ground_state": {"method": "r²SCAN+rVV10", "program": "dft", "energy_above_hull_meV_per_atom": 0, "band_gap_eV": 0.0, "band_gap_with_spin_orbit_eV": 0.0, "magnetic_order": "none"}, "notes_on_the_results": {"notes": ["The valence and conduction bands overlap, by at least 0.10 eV.", "When HSE06 is made self-consistent with spin–orbit coupling, any gap is still under 0.05 eV."]}, "run_times": {"this_property": ["HSE06 single point with band energies (24 atoms, 24 k-points, bands at 5 k-points): 8.6 min on 32 vCPUs (Intel Xeon).", "HSE06 single point (24 atoms, 24 k-points): 3.4 min on 32 vCPUs (AMD EPYC).", "HSE06+SOC single point with band energies (24 atoms, 24 k-points, bands at 3 k-points): 1.7 h on 16 vCPUs (AMD EPYC).", "Together these used 33 vCPU-hours."]}}